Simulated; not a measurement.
{"formula": "SnTaSe4", "space_group": "C2/c", "property": "band gap", "method": {"name": "HSE06, without phonons or spin–orbit coupling, but for the values that name the coupling", "program": "dft", "known_error": "In our tests HSE06 closed several narrow gaps, of up to 0.3 eV, and an optical one of 0.75 eV. A zero can also be false where the real crystal has a lower symmetry."}, "notes": ["The calculation keeps the crystal's symmetry, so it could miss a gap that needs orbitals or charges to order, or atoms to pair."], "structure": {"cell": {"a": 7.701, "b": 15.664, "c": 6.479, "beta": 125.16}, "sites": [["Sn", "4e", 0, 0.0896, 0.25], ["Ta", "4e", 0, 0.5824, 0.25], ["Se", "8f", 0.2352, 0.4576, 0.2287], ["Se", "8f", 0.217, 0.3077, 0.7406]], "relaxed_in": "r²SCAN+rVV10", "starting_structure": "a calculated one from the Alexandria database"}, "values": {"band_gap_eV": 0.0, "band_gap_with_spin_orbit_eV": 0.0}, "ground_state": {"method": "r²SCAN+rVV10", "program": "dft", "energy_above_hull_meV_per_atom": 112, "band_gap_eV": 0.0, "band_gap_with_spin_orbit_eV": 0.0, "magnetic_order": "none"}, "notes_on_the_results": {"notes": ["When HSE06 is made self-consistent with spin–orbit coupling, there is still no gap."]}, "run_times": {"this_property": ["HSE06 single point with band energies (12 atoms, 48 k-points, bands at 3 k-points): 35 s on 16 vCPUs (Intel Xeon).", "HSE06 single point (12 atoms, 48 k-points): 31 s on 16 vCPUs (AMD EPYC).", "r²SCAN+SOC single point with band energies (12 atoms, 5×5×5 k-mesh, with a search for the band edges over many further k-points): 45 s on 16 vCPUs (AMD EPYC).", "HSE06+SOC single point with band energies (12 atoms, 48 k-points, bands at 3 k-points): 3.9 min on 32 vCPUs (AMD EPYC).", "r²SCAN single point (12 atoms, 36 k-points): 14 s on 4 vCPUs (Intel Xeon).", "r²SCAN single point (12 atoms, 320 k-points): 15 s on 16 vCPUs (AMD EPYC).", "r²SCAN single point with band energies (12 atoms, 144 k-points, bands at 230 k-points): 20 s on 16 vCPUs (AMD EPYC).", "Together these used 2.7 vCPU-hours."]}}